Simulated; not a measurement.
{"formula": "Sc3Hf2Sb3", "space_group": "P6_3/mcm", "property": "electric field gradients and quadrupole couplings", "method": {"name": "r²SCAN", "program": "dft", "known_error": "In our tests on 74 crystals, 83 quadrupole couplings of various elements lay typically 10% from the measured ones, and within 25% four times in five, though small ones can be far off."}, "notes": ["The gradients are for atoms at rest. Vzz is the tensor's principal value of largest size. A coupling is the size of eQVzz/h, for the isotope's tabulated quadrupole moment Q (Stone, IAEA, INDC(NDS)-0833, 2021).", "Spin–orbit coupling is left out, which can move the gradients at and beside Hf and Sb. In our tests it moved some heavy elements' by next to nothing, and Bi's in Bi₂Se₃ by over half."], "caution": "Some of these results are doubtful; see the notes after them.", "values": {"sites": {"Sc": {"Vzz_1e21_V_per_m2": -1.95, "asymmetry": 0.28, "isotope": "45Sc", "quadrupole_coupling_size_MHz": 10.4, "highest_NQR_line_MHz": 2.2}, "Hf": {"Vzz_1e21_V_per_m2": -5.18, "asymmetry": 0.0, "isotope": "177Hf", "quadrupole_coupling_size_MHz": 422, "highest_NQR_line_MHz": 90.5}, "Sb": {"Vzz_1e21_V_per_m2": 5.18, "asymmetry": 0.1, "Vzz_axis": "along c", "isotope": "121Sb", "quadrupole_coupling_size_MHz": 68.0, "highest_NQR_line_MHz": 20.4}}}, "structure": {"cell": {"a": 8.462, "c": 5.786}, "sites": [["Sc", "6g", 0.255, 0, 0.25], ["Hf", "4d", "1/3", "2/3", 0], ["Sb", "6g", 0.6162, 0, 0.25]], "relaxed_in": "r²SCAN", "starting_structure": "a calculated one from the Alexandria database"}, "ground_state": {"method": "r²SCAN", "program": "dft", "energy_above_hull_meV_per_atom": 42, "magnetic_order": "none"}, "notes_on_the_results": {"notes": ["By Löwdin's projections, Sb's p orbital along the axis of Vzz holds 1.26 electrons, and the two across it 1.29 each on average. These counts move charge from anions to cations, so they compare only between sites with like neighbours, and to about 0.03 electron. In our tests an imbalance of under 0.2 electron followed the gradient poorly.", "At Sc and Hf, a coarser mesh of k-points may change the gradient by up to a quarter, or by 0.04 × 10²¹ V/m² where it is small."]}, "run_times": {"this_property": ["r²SCAN single point with electric field gradients (16 atoms, 704 k-points): 27 s on 16 vCPUs (Intel Xeon).", "r²SCAN single point with electric field gradients (16 atoms, 324 k-points): 47 s on 4 vCPUs (Intel Xeon).", "r²SCAN single point (16 atoms, 324 k-points): 1.7 min on 4 vCPUs (Intel Xeon).", "Together these used 17 vCPU-minutes."]}}